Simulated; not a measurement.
{"formula": "MgTi2Sn", "space_group": "P4/mmm", "property": "magnetic ground state among collinear orders", "method": {"name": "r²SCAN", "program": "dft", "known_error": "On metals with no moment on V to Ni or in an f shell in our tests, it told rightly whether a magnet has a net moment or is an antiferromagnet in 4 of 7, gave moments to 7 of 18 that have no magnetic order, and made weak magnets' moments several times too large. Its competing phases and elements may have used any of our builds. Put on one zero, their energies agreed within 0.13 meV per atom in nine of ten, but about one magnetic run in fifty ended in another state."}, "notes": ["The moments are spins alone, and a site's is that within a sphere whose radius is about 0.4 of its atom's shortest bond.", "The values with spin–orbit coupling rest on a further run, with no atom moved and the spins started along c. All the others leave it out.", "r²SCAN can give a metal moments that are too large, or that the real one lacks, and can choose the wrong order."], "caution": "Some of these results are doubtful; see the notes after them.", "values": {"magnetic_order": "antiferromagnetic", "kind_of_order_is_decided_in_this_method": true, "net_moment_μB_per_formula_unit": 0.0, "site_moments_μB": {"Ti": [1.13, -1.13]}, "with_spin_orbit": {"sizes_of_spin_moments_μB": {"Ti": 1.13}}, "without_it_on_the_same_k_points": {"sizes_of_spin_moments_μB": {"Ti": 1.13}}, "list_of_orders": [{"order": "the ground state's order (spins opposed in half of the Ti–Ti pairs at 2.95 Å, all at 4.17 Å and none at 4.38 Å)", "energy_meV_per_magnetic_atom": -13.6}, {"order": "spins opposed in all of the Ti–Ti pairs at 2.95 Å, none at 4.17 Å and all at 4.38 Å (0.9 μB on Ti)", "energy_meV_per_magnetic_atom": -11.8}, {"order": "spins opposed in half of the Ti–Ti pairs at 2.95 Å, half at 4.17 Å and all at 4.38 Å", "energy_meV_per_magnetic_atom": -2.3}, {"order": "parallel spins", "energy_meV_per_magnetic_atom": 0}]}, "structure": {"cell": {"a": 4.178, "c": 4.378}, "sites": [["Mg", "1a", 0, 0, 0], ["Ti", "2e", 0, 0.5, 0.5], ["Sn", "1c", 0.5, 0.5, 0]], "relaxed_in": "r²SCAN", "starting_structure": "a calculated one from the Alexandria database"}, "ground_state": {"method": "r²SCAN", "program": "dft", "energy_above_hull_meV_per_atom": 87}, "notes_on_the_results": {"notes": ["By their coarse meshes of k-points, the list's energies can be several meV off.", "Spins are opposed in half of the Ti–Ti pairs at 2.95 Å and in all at 4.18 Å. The spins form alternating (110) layers, 3.0 Å apart.", "This is the lowest state found from 11 collinear starts. The list's distances and energies, per Ti, are from rougher runs with fewer k-points, on the structure relaxed from parallel spins. With the two compared states relaxed and with the full k-points, this state lies 10.8 meV per Ti below parallel spins. The list leaves out further states, from +2.7 up.", "In its magnetic order, a distortion strains the crystal by up to 0.5%, which is averaged out in the structure that is given."]}}